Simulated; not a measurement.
{"formula": "Sc6ZrIn", "space_group": "P4/mmm", "property": "magnetic moments under pressure", "method": {"name": "r²SCAN, from cells of slightly less and more volume with the shape and atoms relaxed, at 0 K", "program": "dft", "known_error": "In our tests of r²SCAN on three strongly magnetic metals, the net moment's fall with pressure was within 12% of the measured one in two of them, but three times too small in YFe₂, and in 29 crystals whose d ln m/d ln V was 1 or more, another meta-GGA found no magnetic order in half, and typically differed by a factor of two in the rest."}, "caution": "The crystal's structure or ground state is in some doubt; see the notes after the results.", "structure": {"cell": {"a": 4.592, "c": 9.037}, "sites": [["Sc", "1a", 0, 0, 0], ["Sc", "1b", 0, 0, 0.5], ["Sc", "4i", 0, 0.5, 0.2498], ["Zr", "1c", 0.5, 0.5, 0], ["In", "1d", 0.5, 0.5, 0.5]], "relaxed_in": "r²SCAN", "starting_structure": "a calculated one from the Alexandria database"}, "values": {"log_moment_slope_with_log_volume": 2.78, "hydrostatic_bulk_modulus_GPa": 63.0}, "ground_state": {"method": "r²SCAN", "program": "dft", "energy_above_hull_meV_per_atom": 52, "magnetic_order": "antiferromagnetic", "kind_of_order_is_decided_in_this_method": false}, "notes_on_the_results": {"notes": ["With 2% less and more volume (steps of 0.02 in ln V), and the shape and atoms relaxed, in the same magnetic order, the pressure changes by +1.30 and −1.22 GPa, which is a bulk modulus of 63.0 GPa. Each 1% of volume changes a by 0.37% and c by 0.27%.", "The integral of the spin density's size, which is 0.40 μB per atom, changes by −5.90% when squeezed and by +5.22% when stretched, so d ln m/d ln V is 2.78.", "The remaining notes are on the crystal's structure and ground state.", "The magnetic order is undecided, since the lowest states are too close to rank with confidence. DFT often gives a metal weak moments that the real one lacks, so this one's may not be real."]}, "run_times": {"this_property": ["r²SCAN relaxation in a fixed cell, 5 runs (16 atoms, 256 k-points, spin-polarised): from 31 s (1 step) to 1.9 min (2 steps) on 16 vCPUs, summing to 7.0 min."]}}